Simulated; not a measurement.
{"molecule": "ZrCl3(NiPr2)", "what": "How trichloro(diisopropylamido)zirconium ionises, takes up an electron and breaks into ions, in the gas", "formula": "C6H14Cl3NZr", "ligands": {"NiPr2": "diisopropylamido"}, "about": "Each species is calculated as one molecule in vacuum, in its lowest form found. Molecules are chosen to fill series, and some have never been made.", "series": ["The ions of MCl3(NiPr2), in the gas", "The ions of ZrCl3X, in the gas", "Ions by the loss of Cl from MCl3(NiPr2), in the gas", "Ions by the loss of Cl from ZrCl3X, in the gas", "Ions by the loss of NiPr2 from MCl3(NiPr2), in the gas", "Ions by the loss of X from ZrCl3X, in the gas"], "method": {"program": "PySCF 2.15.1, with density fitting. Our own code converges most of its orbitals, by direct minimisation, moves the atoms, and does some of its sums in a faster order.", "structures": "Relaxed in ωB97X-D3(BJ) and def2-TZVP (def2-SVP on C and H past 12 atoms), with core potentials beyond Kr, and with diffuse s and p functions for an anion. Differences of its forces gave the harmonic vibrations. Hirshfeld's charges and spins rest on spherical, spin-restricted Hartree–Fock atoms in their ground configurations, with fractional fillings.", "search": "A neutral's shapes, conformers and spins were searched with the learned potential OrbMol-v2, and then with DFT. Each ion was relaxed in its likely spins, first in def2-SVP, from the neutral's structure, from forms that the potential proposed and, with up to 8 atoms, from stretched and bent ones. NiPr2⁺ also started with a hydrogen moved on to the radical's N, O or S. An ion is given in the lowest form that any start reached, even if its bonds changed. Other isomers weren't searched for, and may lie lower. For ZrCl2(NiPr2), ZrCl2(NiPr2)⁺ and ZrCl2(NiPr2)⁻, a low form with other bonds that the search had passed over was then tried in ωB97M-V. Whatever its spin, such a further form is given only if, with the shared terms, it's over 0.05 eV below the first in ωB97M-V, and below it in another functional too.", "energies": "Differences of single points on those structures, with all electrons and scalar relativity (X2C), in x2c-TZVPPall with diffuse s, p and d functions (on H, x2c-TZVPall with a diffuse s). Each electronic state is the lowest found in ωB97X-D3(BJ), and the other methods start from it. Open shells are unrestricted, and so is a singlet where that was found to lower it. The main method is ωB97M-V, whose VV10 term is added after convergence, and B2GP-PLYP is a double hybrid. Each species has the spin that is lowest in ωB97M-V, unless all three other functionals put another lower. PBE0, and r²SCAN more so, tend to spread a hole or an extra electron too widely, which makes such ions too stable. An anion counts only if it holds its electron, in ωB97M-V and at its own structure, since the energy of one that doesn't depends on the basis.", "shared_terms": "Every method's value includes the same spin–orbit shift, from two-component X2C with Boettger's screening, in a split-valence basis, with 30% exact and 70% non-collinear Slater exchange, whose spin part is scaled where a transition metal's spin would otherwise change. In tests that scaling itself lowered a state by up to 0.14 eV (2% of an ionisation energy), and which states had it isn't recorded. The shift can also miss much of a degenerate level's lowering, which matters most in small radicals of heavy metals. Adiabatic values and thresholds are for 0 K, with the same unscaled zero-point energies. Vertical ones have none. An affinity is positive where the anion lies below the neutral.", "neutrals_whose_search_was_refined_in_PBE0-D3(BJ)_in_dft": ["ZrCl3(NiPr2)", "ZrCl3", "NiPr2"]}, "checks_against_measurements": ["On 24 measured vertical ionisation energies of transition metals' compounds (d⁰ and d¹⁰ halides and oxides, metallocenes and two carbonyls), ωB97M-V is off by a mean of 0.22 eV (2.3%), which passes the limit of 5% that was set beforehand, as do its trends. It had no case like this one, so this counts as unchecked.", "On 23 measured adiabatic ionisation energies of transition metals' compounds (small oxides, carbonyls, Cp compounds and three monofluorides), ωB97M-V is off by a mean of 0.22 eV (2.9%), which passes the limit of 5% that was set beforehand, as do its trends. It had no case like this one, so this counts as unchecked.", "On 36 measured adiabatic electron affinities of transition metals' compounds (mostly oxides and carbonyls, with only two halides), ωB97M-V is off by a mean of 0.20 eV (9.8%), which passes the limit of 12% that was set beforehand, as do its trends. It had no case like this one, so this counts as unchecked.", "On 14 measured vertical detachment energies (two thirds of them of metal halides' closed-shell anions), ωB97M-V is off by a mean of 0.13 eV (2.7%), but that is too few to judge. It gave no value for 1 more. Its mean signed error is -2.0%, and its largest is 0.22 eV. Its differences between related molecules are 17% off, and 5 of the 5 that are clearly not zero have the right sign. The other methods' mean errors are PBE0-D3(BJ) 11.1% on 14, r²SCAN-D4 15.0% on 14, B2GP-PLYP-D3(BJ) 5.4% on 14, CCSD(T) 1.2% on 14.", "On 16 measured thresholds of dissociative ionisation (of halomethanes, three hydrides and three carbonyls), ωB97M-V is off by a mean of 0.25 eV (2.1%), which passes the limit of 3% that was set beforehand, as do its trends. It had no case like this one, so this counts as unchecked.", "Vertical affinities and the other thresholds have no check of their own."], "check_of_the_search": "120 of these molecules, of up to 25 atoms, were drawn at random and calculated again from other starts, with twice the search. Of 63 main-group ones, 59 kept their ionisation energies and adiabatic affinity within 0.05 eV (about 0.5% of an ionisation energy), and in 1 a value changed by over 0.2 eV or only one search found the ion. Of 57 with a transition metal, 54 kept their ionisation energies and adiabatic affinity within 0.05 eV (about 0.5% of an ionisation energy), and in none a value changed by over 0.2 eV or only one search found the ion.", "check_in_a_second_code": "Psi4 1.11 repeated ωB97M-V's single points for 56 small molecules drawn at random, from its own first guess and with no search for the electronic state. Of 99 adiabatic ionisation energies and affinities, 88 agree within 0.02 eV (about 0.2% of an ionisation energy, or 1% of an affinity), and 9 differ by over 0.1 eV. In 8 of those Psi4's total energies are the higher, as they would be if it stopped in a higher state. The median difference is 0.3 meV. ", "doubts": ["Some of these results are doubtful; see the notes after them."], "ionisation": {"vertical_ionisation_energy": {"eV": {"ωB97M-V": 8.84, "PBE0-D3(BJ)": 8.62, "r²SCAN-D4": 8.49, "B2GP-PLYP-D3(BJ)": 8.86}, "agreement": "They agree on its sign, and span 0.37 eV (4% of ωB97M-V's).", "of_which_eV": {"spin–orbit": 0.0}}, "adiabatic_ionisation_energy": {"eV": {"ωB97M-V": 8.26, "PBE0-D3(BJ)": 8.09, "r²SCAN-D4": 8.01, "B2GP-PLYP-D3(BJ)": 8.3}, "agreement": "They agree on its sign, and span 0.29 eV (4% of ωB97M-V's).", "of_which_eV": {"zero-point": -0.02, "spin–orbit": 0.0}}, "the_ion's_relaxation_from_the_neutral's_structure_in_ωB97M-V_eV": -0.56, "the_orbital_that_is_emptied_in_ωB97M-V": {"percent_on": {"N 2p": 61, "C 2p": 15, "Zr 4d": 10, "Cl 3p": 6}, "rms_radius_Å": 1.8, "without_that_electron_it_is_a": "doublet"}}, "attachment": {"vertical_electron_affinity": {"eV": {"ωB97M-V": 0.45, "PBE0-D3(BJ)": 0.44, "r²SCAN-D4": 0.42, "B2GP-PLYP-D3(BJ)": 0.27}, "agreement": "They agree on its sign, and span 0.18 eV (40% of ωB97M-V's).", "of_which_eV": {"spin–orbit": 0.0}}, "adiabatic_electron_affinity": {"eV": {"ωB97M-V": 1.08, "PBE0-D3(BJ)": 1.0, "r²SCAN-D4": 0.99, "B2GP-PLYP-D3(BJ)": 0.89}, "agreement": "They agree on its sign, and span 0.19 eV (18% of ωB97M-V's).", "of_which_eV": {"zero-point": 0.06, "spin–orbit": 0.0}}, "anion's_vertical_detachment_energy": {"eV": {"ωB97M-V": 1.62, "PBE0-D3(BJ)": 1.57, "r²SCAN-D4": 1.49, "B2GP-PLYP-D3(BJ)": 1.44}, "agreement": "They agree on its sign, and span 0.18 eV (11% of ωB97M-V's).", "of_which_eV": {"spin–orbit": 0.0}}, "the_ion's_relaxation_from_the_neutral's_structure_in_ωB97M-V_eV": -0.57, "the_extra_electron's_orbital_in_the_relaxed_anion_in_ωB97M-V": {"percent_on": {"Zr 4d": 74, "Cl 3p": 10, "Zr 5s": 8, "beyond the free atoms' filled and partly filled shells": 6}, "rms_radius_Å": 1.7, "without_that_electron_it_is_a": "singlet"}}, "breaking": {"a_threshold_is": "The least energy that an electron has to bring, for two parts at rest in their lowest forms. An ion can appear later than that, since no barrier or rate of breaking is calculated, and attachment happens only at the molecule's resonances, which aren't calculated either. A negative threshold means that the step gives out energy. To break a bond into neutrals or an ion pair, an electron usually has to excite the molecule first, which can take several eV more than the energy given. Only the breaks that are listed were calculated, and another, such as one within a ligand or the loss of H2 or HX, may need less.", "breaks": [{"parts": [{"species": "ZrCl2(NiPr2)", "name": "dichloro(diisopropylamido)zirconium", "spins": {"ZrCl2(NiPr2)": "doublet", "ZrCl2(NiPr2)⁺": "singlet", "ZrCl2(NiPr2)⁻": "singlet"}, "in_ωB97M-V_eV": {"adiabatic ionisation energy, to ZrCl2(NiPr2)⁺ (rearranged)": 6.28, "adiabatic electron affinity": 0.82}, "notes": ["ZrCl2(NiPr2)⁺ has 1 new Zr–C contact at a bonding distance (2.45 Å) and 1 new Zr–H contact at a bonding distance (2.36 Å).", "In the search's def2-SVP, the lowest form with the neutral's bonds is a singlet 0.3 eV higher, which may not be a minimum."]}, {"species": "Cl", "name": "chlorine atom", "spins": {"Cl": "doublet", "Cl⁺": "triplet", "Cl⁻": "singlet"}, "in_ωB97M-V_eV": {"adiabatic ionisation energy": 12.99, "adiabatic electron affinity": 3.59}}], "thresholds": [{"bond dissociation energy at 0 K": "ZrCl3(NiPr2) → ZrCl2(NiPr2) + Cl", "eV": {"ωB97M-V": 5.1, "PBE0-D3(BJ)": 5.06, "r²SCAN-D4": 5.11, "B2GP-PLYP-D3(BJ)": 5.18}, "agreement": "They agree on its sign, and span 0.12 eV (2% of ωB97M-V's).", "of_which_eV": {"zero-point": -0.05, "spin–orbit": -0.04}}, {"dissociative ionisation": "e⁻ + ZrCl3(NiPr2) → ZrCl2(NiPr2)⁺ (rearranged) + Cl + 2 e⁻", "eV": {"ωB97M-V": 11.39, "PBE0-D3(BJ)": 11.28, "r²SCAN-D4": 11.35, "B2GP-PLYP-D3(BJ)": 11.38}, "agreement": "They agree on its sign, and span 0.11 eV (1% of ωB97M-V's).", "of_which_eV": {"zero-point": -0.05, "spin–orbit": -0.04}, "dissociation_energy_of_ZrCl3(NiPr2)⁺_into_these_in_ωB97M-V_eV": 3.13}, {"dissociative ionisation": "e⁻ + ZrCl3(NiPr2) → ZrCl2(NiPr2) + Cl⁺ + 2 e⁻", "eV": {"ωB97M-V": 18.09, "PBE0-D3(BJ)": 18.04, "r²SCAN-D4": 18.14, "B2GP-PLYP-D3(BJ)": 18.07}, "agreement": "They agree on its sign, and span 0.10 eV (1% of ωB97M-V's).", "of_which_eV": {"zero-point": -0.05, "spin–orbit": -0.01}, "dissociation_energy_of_ZrCl3(NiPr2)⁺_into_these_in_ωB97M-V_eV": 9.83}, {"dissociative attachment": "e⁻ + ZrCl3(NiPr2) → ZrCl2(NiPr2)⁻ + Cl", "eV": {"ωB97M-V": 4.28, "PBE0-D3(BJ)": 4.42, "r²SCAN-D4": 4.51, "B2GP-PLYP-D3(BJ)": 4.42}, "agreement": "They agree on its sign, and span 0.23 eV (5% of ωB97M-V's).", "of_which_eV": {"zero-point": -0.09, "spin–orbit": -0.04}, "dissociation_energy_of_ZrCl3(NiPr2)⁻_into_these_in_ωB97M-V_eV": 5.36}, {"dissociative attachment": "e⁻ + ZrCl3(NiPr2) → ZrCl2(NiPr2) + Cl⁻", "eV": {"ωB97M-V": 1.52, "PBE0-D3(BJ)": 1.54, "r²SCAN-D4": 1.54, "B2GP-PLYP-D3(BJ)": 1.67}, "agreement": "They agree on its sign, and span 0.15 eV (10% of ωB97M-V's).", "of_which_eV": {"zero-point": -0.05, "spin–orbit": 0.0}, "dissociation_energy_of_ZrCl3(NiPr2)⁻_into_these_in_ωB97M-V_eV": 2.6}, {"ion pair": "e⁻ + ZrCl3(NiPr2) → ZrCl2(NiPr2)⁺ (rearranged) + Cl⁻ + e⁻", "eV": {"ωB97M-V": 7.8, "PBE0-D3(BJ)": 7.77, "r²SCAN-D4": 7.78, "B2GP-PLYP-D3(BJ)": 7.87}, "agreement": "They agree on its sign, and span 0.10 eV (1% of ωB97M-V's).", "of_which_eV": {"zero-point": -0.05, "spin–orbit": 0.0}}]}, {"parts": [{"species": "ZrCl3", "name": "zirconium trichloride", "spins": {"ZrCl3": "doublet", "ZrCl3⁺": "singlet", "ZrCl3⁻": "singlet"}, "in_ωB97M-V_eV": {"adiabatic ionisation energy": 7.89, "adiabatic electron affinity": 1.42}}, {"species": "NiPr2", "name": "diisopropylaminyl radical", "spins": {"NiPr2": "doublet", "NiPr2⁺": "singlet", "NiPr2⁻": "singlet"}, "in_ωB97M-V_eV": {"adiabatic ionisation energy, to NiPr2⁺ (rearranged)": 4.59, "adiabatic electron affinity": 0.74}, "notes": ["NiPr2⁺ has 1 stretched or broken C–H bond (1.97 Å) and 1 new N–H contact at a bonding distance (1.02 Å).", "In the search's def2-SVP, the lowest form with the neutral's bonds is a triplet 3.8 eV higher, which may not be a minimum."]}], "thresholds": [{"bond dissociation energy at 0 K": "ZrCl3(NiPr2) → ZrCl3 + NiPr2", "eV": {"ωB97M-V": 3.94, "PBE0-D3(BJ)": 3.88, "r²SCAN-D4": 3.76, "B2GP-PLYP-D3(BJ)": 4.16}, "agreement": "They agree on its sign, and span 0.40 eV (10% of ωB97M-V's).", "of_which_eV": {"zero-point": -0.11, "spin–orbit": 0.0}}, {"dissociative ionisation": "e⁻ + ZrCl3(NiPr2) → ZrCl3⁺ + NiPr2 + 2 e⁻", "eV": {"ωB97M-V": 11.83, "PBE0-D3(BJ)": 11.69, "r²SCAN-D4": 11.53, "B2GP-PLYP-D3(BJ)": 11.99}, "agreement": "They agree on its sign, and span 0.46 eV (4% of ωB97M-V's).", "of_which_eV": {"zero-point": -0.09, "spin–orbit": 0.0}, "dissociation_energy_of_ZrCl3(NiPr2)⁺_into_these_in_ωB97M-V_eV": 3.57}, {"dissociative ionisation": "e⁻ + ZrCl3(NiPr2) → ZrCl3 + NiPr2⁺ (rearranged) + 2 e⁻", "eV": {"ωB97M-V": 8.54, "PBE0-D3(BJ)": 8.52, "r²SCAN-D4": 8.51, "B2GP-PLYP-D3(BJ)": 8.75}, "agreement": "They agree on its sign, and span 0.24 eV (3% of ωB97M-V's).", "of_which_eV": {"zero-point": -0.02, "spin–orbit": 0.0}, "dissociation_energy_of_ZrCl3(NiPr2)⁺_into_these_in_ωB97M-V_eV": 0.28}, {"dissociative attachment": "e⁻ + ZrCl3(NiPr2) → ZrCl3⁻ + NiPr2", "eV": {"ωB97M-V": 2.52, "PBE0-D3(BJ)": 2.59, "r²SCAN-D4": 2.48, "B2GP-PLYP-D3(BJ)": 2.86}, "agreement": "They agree on its sign, and span 0.38 eV (15% of ωB97M-V's).", "of_which_eV": {"zero-point": -0.13, "spin–orbit": 0.0}, "dissociation_energy_of_ZrCl3(NiPr2)⁻_into_these_in_ωB97M-V_eV": 3.6}, {"dissociative attachment": "e⁻ + ZrCl3(NiPr2) → ZrCl3 + NiPr2⁻", "eV": {"ωB97M-V": 3.21, "PBE0-D3(BJ)": 3.24, "r²SCAN-D4": 3.11, "B2GP-PLYP-D3(BJ)": 3.43}, "agreement": "They agree on its sign, and span 0.32 eV (10% of ωB97M-V's).", "of_which_eV": {"zero-point": -0.21, "spin–orbit": 0.0}, "dissociation_energy_of_ZrCl3(NiPr2)⁻_into_these_in_ωB97M-V_eV": 4.28}, {"ion pair": "e⁻ + ZrCl3(NiPr2) → ZrCl3⁻ + NiPr2⁺ (rearranged) + e⁻", "eV": {"ωB97M-V": 7.12, "PBE0-D3(BJ)": 7.23, "r²SCAN-D4": 7.22, "B2GP-PLYP-D3(BJ)": 7.45}, "agreement": "They agree on its sign, and span 0.33 eV (5% of ωB97M-V's).", "of_which_eV": {"zero-point": -0.04, "spin–orbit": 0.0}}]}], "notes": ["In ωB97M-V the lowest dissociative ionisation here is e⁻ + ZrCl3(NiPr2) → ZrCl3 + NiPr2⁺ (rearranged) + 2 e⁻, at 8.54 eV. It's the lowest in the other methods too.", "Of the thresholds given, the lowest whose ion keeps its own bonds is e⁻ + ZrCl3(NiPr2) → ZrCl3⁺ + NiPr2 + 2 e⁻, at 11.83 eV.", "In ωB97M-V the lowest dissociative attachment here is e⁻ + ZrCl3(NiPr2) → ZrCl2(NiPr2) + Cl⁻, at 1.52 eV. It's the lowest in the other methods too."]}, "structures": [{"species": "ZrCl3(NiPr2)", "spin": "singlet", "in_ωB97X-D3(BJ)": {"parts": [{"part": "Zr", "count": 1, "Hirshfeld_charge_e": 0.6}, {"part": "Cl", "count": 1, "distances_Å": {"Zr–Cl": 2.342}, "Hirshfeld_charge_e": -0.19}, {"part": "Cl", "count": 2, "distances_Å": {"Zr–Cl": 2.358}, "Hirshfeld_charge_e": -0.22}, {"part": "NiPr2", "count": 1, "distances_Å": {"Zr–N": 1.96}, "Hirshfeld_charge_e": 0.03}], "angles_degrees": {"Cl–Zr–Cl": [111], "Cl–Zr–N": [108]}, "zero_point_energy_eV": 5.444, "atoms_Å": "Zr 0.000 0.000 0.000; Cl -1.303 -1.859 0.574; Cl 2.154 -0.661 -0.697; Cl -1.071 1.314 -1.640; C -1.753 1.103 3.098; C -0.227 1.051 3.011; C 0.347 -0.186 3.704; N 0.206 1.098 1.610; C 1.032 2.234 1.163; C 2.394 2.265 1.857; C 0.278 3.562 1.244; H -2.086 1.107 4.148; H -2.141 2.007 2.605; H -2.197 0.224 2.604; H 0.175 1.944 3.517; H -0.033 -1.104 3.229; H 1.446 -0.194 3.640; H 0.059 -0.209 4.767; H 1.244 2.066 0.078; H 2.921 1.310 1.713; H 3.018 3.075 1.451; H 2.277 2.441 2.938; H 0.041 3.812 2.290; H 0.889 4.380 0.833; H -0.662 3.506 0.676"}}, {"species": "ZrCl3(NiPr2)⁺", "spin": "doublet", "⟨S²⟩_in_ωB97M-V": 0.75, "starts_relaxed": {"by the learned potential": 28, "by DFT": 3}, "in_ωB97X-D3(BJ)": {"parts": [{"part": "Zr", "count": 1, "Hirshfeld_charge_e": 0.69, "Hirshfeld_spin": 0.04}, {"part": "Cl", "count": 3, "distances_Å": {"Zr–Cl": 2.286}, "Hirshfeld_charge_e": -0.09, "Hirshfeld_spin": 0.0}, {"part": "NiPr2", "count": 1, "distances_Å": {"Zr–N": 2.219}, "Hirshfeld_charge_e": 0.59, "Hirshfeld_spin": 0.94}], "angles_degrees": {"Cl–Zr–Cl": [107, 108, 114], "Cl–Zr–N": [106, 110, 111]}, "zero_point_energy_eV": 5.423, "atoms_Å": "Zr 0.000 0.000 0.000; Cl -1.006 -1.829 0.932; Cl 1.906 -0.691 -1.064; Cl -1.525 0.976 -1.397; C -1.179 1.345 3.132; C 0.349 1.294 2.975; C 0.957 -0.008 3.511; N 0.654 1.440 1.557; C 1.446 2.595 1.162; C 1.219 2.947 -0.304; C 2.925 2.279 1.473; H -1.429 1.281 4.201; H -1.593 2.285 2.738; H -1.668 0.494 2.628; H 0.794 2.150 3.507; H 0.505 -0.897 3.046; H 2.045 -0.037 3.357; H 0.762 -0.067 4.592; H 1.131 3.437 1.806; H 0.172 3.212 -0.505; H 1.838 3.814 -0.575; H 1.535 2.132 -0.981; H 3.274 1.418 0.884; H 3.528 3.156 1.198; H 3.082 2.075 2.541"}}, {"species": "ZrCl3(NiPr2)⁻", "spin": "doublet", "⟨S²⟩_in_ωB97M-V": 0.75, "starts_relaxed": {"by the learned potential": 28, "by DFT": 3}, "in_ωB97X-D3(BJ)": {"parts": [{"part": "Zr", "count": 1, "Hirshfeld_charge_e": 0.36, "Hirshfeld_spin": 0.8}, {"part": "Cl", "count": 1, "distances_Å": {"Zr–Cl": 2.45}, "Hirshfeld_charge_e": -0.36, "Hirshfeld_spin": 0.04}, {"part": "Cl", "count": 2, "distances_Å": {"Zr–Cl": 2.466}, "Hirshfeld_charge_e": -0.35, "Hirshfeld_spin": 0.04}, {"part": "NiPr2", "count": 1, "distances_Å": {"Zr–N": 2.03}, "Hirshfeld_charge_e": -0.3, "Hirshfeld_spin": 0.07}], "angles_degrees": {"Cl–Zr–Cl": [101, 133], "Cl–Zr–N": [100, 126]}, "zero_point_energy_eV": 5.385, "atoms_Å": "Zr 0.000 0.000 0.000; Cl -1.366 -1.915 -0.682; Cl 2.256 -0.771 -0.629; Cl -1.403 1.878 -0.764; C -1.554 0.207 3.406; C -0.031 0.139 3.239; C 0.486 -1.282 3.492; N 0.352 0.587 1.911; C 1.209 1.759 1.791; C 2.607 1.542 2.385; C 0.546 3.043 2.304; H -1.871 -0.131 4.409; H -1.913 1.236 3.247; H -2.039 -0.436 2.653; H 0.422 0.803 4.000; H 0.062 -1.970 2.741; H 1.582 -1.316 3.395; H 0.204 -1.647 4.496; H 1.368 1.917 0.695; H 3.070 0.654 1.930; H 3.259 2.414 2.204; H 2.547 1.389 3.476; H 0.361 2.980 3.390; H 1.184 3.925 2.122; H -0.416 3.193 1.791"}}], "notes_on_the_results": {"doubts": ["The methods disagree on the spin of ZrCl3⁻: the triplet is lower in PBE0-D3(BJ), by up to 0.02 eV. The relaxed ZrCl3⁻ is taken as the singlet in every method.", "In the reference determinant of B2GP-PLYP-D3(BJ), ZrCl3⁻ is a mixture of spins (⟨S²⟩ is 0.62, against 0.00 for a pure singlet), which makes B2GP-PLYP-D3(BJ) less sure."]}, "run_times": ["ωB97X-D3(BJ) relaxations of a neutral species, with its vibrations, and its single points in four functionals and with spin–orbit coupling, and its ions at that structure, its Hartree–Fock orbitals and its dipole in small fields, in PySCF, 2 runs (24 to 25 atoms): 1,642 to 2,660 s each on 16 vCPUs (AMD EPYC).", "search over the ions' shapes, conformers and spins, with the learned potential OrbMol-v2, 4 runs (4 to 25 atoms): 20 to 314 s each on 4 vCPUs (AMD EPYC).", "ωB97X-D3(BJ) relaxations of a cation, with its vibrations, and its single points in four functionals and with spin–orbit coupling, in PySCF, 2 runs (24 to 25 atoms): 1,478 to 2,468 s each on 16 vCPUs (AMD EPYC).", "ωB97X-D3(BJ) relaxations of an anion, with its vibrations, and its single points in four functionals and with spin–orbit coupling, in PySCF, 2 runs (24 to 25 atoms): 2,140 to 2,807 s each on 16 vCPUs (AMD EPYC).", "search over shapes, conformers and spins, with the learned potential OrbMol-v2 (24 atoms): 110 s on 4 vCPUs (AMD EPYC).", "ωB97X-D3(BJ) relaxations of a neutral species, with its vibrations, and its single points in four functionals and with spin–orbit coupling, and its ions at that structure, its Hartree–Fock orbitals and its dipole in small fields, in PySCF, 2 runs (21 to 24 atoms): 1,342 to 1,998 s each on 8 vCPUs (AMD EPYC).", "ωB97X-D3(BJ) relaxations of a cation, with a single point in ωB97M-V, in PySCF (24 atoms): 97 s on 8 vCPUs (AMD EPYC).", "ωB97X-D3(BJ) relaxations of an anion, with its vibrations, and its single points in four functionals and with spin–orbit coupling, in PySCF, 2 runs (21 to 24 atoms): 511 to 2,244 s each on 8 vCPUs (AMD EPYC).", "ωB97X-D3(BJ) relaxations of a neutral species, with its vibrations, and its single points in four functionals and with spin–orbit coupling, and its ions at that structure, its Hartree–Fock orbitals and its dipole in small fields, in PySCF, 2 runs (1 to 4 atoms): 20 to 479 s each on 4 vCPUs (AMD EPYC).", "ωB97X-D3(BJ) relaxations of a cation, with its vibrations, and its single points in four functionals and with spin–orbit coupling, in PySCF, 2 runs (1 to 4 atoms): 14 to 255 s each on 4 vCPUs (AMD EPYC).", "ωB97X-D3(BJ) relaxations of an anion, with its vibrations, and its single points in four functionals and with spin–orbit coupling, in PySCF, 2 runs (1 to 4 atoms): 13 to 1,141 s each on 4 vCPUs (AMD EPYC).", "ωB97X-D3(BJ) relaxations of a cation, with its vibrations, and its single points in four functionals and with spin–orbit coupling, in PySCF (21 atoms): 975 s on 8 vCPUs (Intel Xeon)."]}